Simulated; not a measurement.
{"formula": "Ag2BeSiS4", "space_group": "I-4", "property": "doping limits", "method": {"name": "r²SCAN supercells of the charged native defects, at one k-point, corrected for their size, and set against HSE06's band edges", "program": "VASP 6.6.1, with our DFT code for the band edges and the permittivity, and pydefect 0.10.1 for the correction", "known_error": "Where two crystals' limits differed by 0.75 eV or more, the one with the lower value had reached the higher measured carrier density in 26 of 26 p-type pairs, mostly against three oxides, and 36 of 47 n-type ones, and in wide gaps the limits can be too hopeful by 0.7 eV or more."}, "notes": ["The limits are from vacancies of Ag, Be, Si and S; the vacancy of a whole SiS₄ ion; interstitial Ag, Be, Si and S; the antisites S on Ag, S on Be, S on Si, Ag on S, Be on S, Be on Ag, Si on Ag, Si on Be, Be on Si and Si on S. Net charges are in brackets, with any spin. With its electrons paired, each is taken at its usual charges, or, if it has none, at growing charges of both signs, up to one that is too great for it, and beyond 4 only as far as its ions' full charges lead. Unpaired electrons are tried where one of those states has a level for them. A listed state needn't be the defect's stable one anywhere in the gap, and at a high charge may include carriers that the host traps beside it. No molecular ion was calculated as an interstitial. The supercell has 48 atoms, and its images lie 10.1 Å apart. There, at one mean-value k-point, away from Γ, VASP relaxed 85 defect structures with PBEsol, and then, with r²SCAN, each defect's best at each charge that it held. A relaxation stops, often at its first step in the second functional, once it is predicted to gain under 4 meV more in the first or 8 meV in the second, and that gain is counted. One that runs out of steps may have up to 50 meV left. The size correction (after Kumagai and Oba) uses a static permittivity of 8.1 to 8.6 by axis.", "A limit is the Fermi level at which the first of these native defects costs nothing, and says nothing of whether a dopant dissolves or is shallow.", "The remaining notes are on the crystal's structure and ground state.", "r²SCAN puts Cu's and Ag's filled d levels too high, so such a compound's gap is typically 0.6 to 1.1 eV too narrow, and can close."], "structure": {"cell": {"a": 5.63, "c": 9.646}, "sites": [["Ag", "2a", 0, 0, 0], ["Ag", "2c", 0, 0.5, 0.25], ["Be", "2b", 0, 0, 0.5], ["Si", "2d", 0, 0.5, 0.75], ["S", "8g", 0.1858, 0.25, 0.6232]], "relaxed_in": "r²SCAN", "starting_structure": "a calculated one from the Alexandria database"}, "values": {"host_band_gap_eV": 3.38, "p_type_limit_above_valence_band_eV": 0.2, "n_type_limit_below_conduction_band_eV": 1.69, "growth_for_these_limits": "the best for each doping"}, "ground_state": {"method": "r²SCAN", "program": "our DFT code", "energy_above_hull_meV_per_atom": 0, "magnetic_order": "none"}, "notes_on_the_results": {"notes": ["Aligned by the mean electrostatic potential, HSE06's valence-band top lies 0.54 eV below r²SCAN's, and its conduction-band bottom 0.16 eV above r²SCAN's, whose gap is 2.68 eV with the supercell's settings. The chemical potentials are bounded by the crystal's competing phases, calculated in our DFT code with r²SCAN at 0 K. Any lower form of its own formula is ignored.", "p-type limit: 0.20 eV, counted from the valence-band top into the gap. With the Fermi level there, Si on Be (2+) costs nothing. This is in the growth that favours p-type doping most, with chemical potentials, counted from the elements at 0 K, of −0.26 eV for Ag, −2.44 eV for Be, −2.33 eV for Si and 0.00 eV for S, in equilibrium with elemental S, solid BeS from the Materials Project and solid Ag₁₀Si₃S₁₁ from the Materials Project.", "In that growth, with the Fermi level at the valence-band top, the formation energies, in the order in which the donors would pin it, are −0.39 eV for Si on Be (2+), 0.42 eV for Be on Ag (+), 1.33 eV for Si on Ag (3+), 0.98 eV for interstitial Be (2+), 1.03 eV for the S vacancy (2+), 0.53 eV for interstitial Ag (+), 1.31 eV for S on Be (2+), 1.38 eV for S on Si (2+), 2.91 eV for the SiS₄ vacancy (4+), 3.96 eV for Be on S (4+), 1.01 eV for S on Ag (+), 3.13 eV for interstitial Si (3+, spin 1/2), 3.17 eV for Ag on S (3+), 2.35 eV for Si on Ag (2+, spin 1/2), 4.70 eV for interstitial Si (4+), 2.36 eV for Ag on S (2+, spin 1/2), 1.39 eV for S on Be (+, spin 1/2), 3.15 eV for interstitial Si (2+), 1.67 eV for S on Si (+, spin 1/2), 1.69 eV for Si on Be (+, spin 1/2), 1.91 eV for Ag on S (+), 3.94 eV for Be on S (2+), 2.21 eV for the S vacancy (+, spin 1/2), 3.35 eV for interstitial Be (+, spin 1/2), 4.40 eV for interstitial Si (+, spin 1/2) and 5.37 eV for Be on S (+, spin 1/2). Where a defect costs more at a greater charge, by these energies it never takes that charge with the Fermi level in the gap. Si on Be (2+) has 4 S at 2.15 Å, where Be had 4 S at 2.12 Å.", "n-type limit: 1.69 eV, counted from the conduction-band bottom into the gap. With the Fermi level there, the Ag vacancy (−) costs nothing. This is in the growth that favours n-type doping most, with chemical potentials, counted from the elements at 0 K, of 0.00 eV for Ag, −1.92 eV for Be, −1.28 eV for Si and −0.52 eV for S, in equilibrium with elemental Ag, solid BeS from the Materials Project and solid Ag₁₀Si₃S₁₁ from the Materials Project.", "In that growth, with the Fermi level at the conduction-band bottom, the formation energies, in the order in which the acceptors would pin it, are −1.69 eV for the Ag vacancy (−), −2.88 eV for the Be vacancy (2−), −2.40 eV for Be on Si (2−), −1.47 eV for the Si vacancy (4−), −0.34 eV for Be on Si (−, spin 1/2), −0.59 eV for S on Be (2−), −0.67 eV for the Si vacancy (3−, spin 1/2), −0.19 eV for the Be vacancy (−, spin 1/2), −0.15 eV for S on Be (4−), 0.15 eV for S on Be (3−, spin 1/2), 0.59 eV for interstitial S (2−), 1.12 eV for the S vacancy (2−), 3.89 eV for Be on S (4−), 2.97 eV for Ag on S (3−), 1.00 eV for S on Be (−, spin 1/2), 3.40 eV for Be on S (3−, spin 1/2), 2.43 eV for Si on S (2−), 1.43 eV for the S vacancy (−, spin 1/2), 3.07 eV for Ag on S (2−, spin 1/2), 1.90 eV for interstitial S (−, spin 1/2), 4.44 eV for Be on S (2−), 2.76 eV for Ag on S (−), 2.84 eV for Si on S (−, spin 1/2) and 4.57 eV for Be on S (−, spin 1/2). Where a defect costs more at a greater charge, by these energies it never takes that charge with the Fermi level in the gap. For a lower form of Ag on S (3−) there is only a rough estimate from PBEsol, by which it would pin the Fermi level later. Around the Ag vacancy (−), its 4 nearest S (at first 2.57 Å away) move about 0.1 Å inwards.", "HSE06 often falls short in a gap this wide. DD-RSH-CAM, a hybrid whose exact exchange follows the crystal's screening in r²SCAN, puts the band edges 3.9 eV apart, by our DFT code and without spin–orbit coupling. With its edges in place of HSE06's, the same defects would give a p-type limit of 0.55 eV and an n-type limit of 1.88 eV. In our tests on four oxides and nitrides, published n-type limits lay within about 0.2 eV of DD-RSH-CAM's, and three p-type ones between the two hybrids'.", "S on Ag (3+), S on Ag (2+), S on Be (4+), S on Be (3+) and Be on S (3+) are left out, since each doesn't hold that charge here, and takes electrons from the valence band or from distant atoms. Whether a defect holds a charge was tested only in PBEsol or r²SCAN, so a state that is left out might be held with the Fermi level between r²SCAN's band edge and HSE06's. The p-type limit lies beyond r²SCAN's own band edge, so such a state could pin the Fermi level sooner. A hole or an electron in a wide orbital that is made of a band's own states is taken to move with that band's edge from r²SCAN to HSE06. The formation energies above include that change, which is 1.08 eV for interstitial Si (4+), 1.08 eV for Ag on S (3+), 0.54 eV for Ag on S (2+, spin 1/2) and 0.54 eV for the Be vacancy (−, spin 1/2)."]}, "run_times": {"this_property": ["Our DFT code, r²SCAN single point (8 atoms, 4×4×4 k-mesh): 11 s on 4 vCPUs (AMD EPYC 7R43).", "Our DFT code, HSE06 single point with band energies (8 atoms, 4×4×4 k-mesh, bands at 1 k-point): 13 s on 16 vCPUs (AMD EPYC).", "Our DFT code, r²SCAN single point with band energies (8 atoms, 5×5×5 k-mesh, bands at 4 k-points): 7 s on 4 vCPUs (Intel Xeon 6975P-C).", "Our DFT code, r²SCAN DFPT Γ-point phonons, permittivity and Born charges with their ground state (8 atoms, 5×5×5 k-mesh, further k-points of its own for the field's response): 87 s on 4 vCPUs (Intel Xeon Platinum 8488C).", "pydefect, finite-size charge corrections, 135 runs: 2 to 4 s each on 4 vCPUs (Intel Xeon), summing to 4.6 min.", "Our DFT code, r²SCAN DFPT permittivity and Born charges with their ground state (8 atoms, 5×5×5 k-mesh, further k-points of its own for the field's response): 11 s on 16 vCPUs (AMD EPYC).", "Our DFT code, RPA@r²SCAN dielectric matrix at one q-point with its ground state (8 atoms, 4 k-points, 638 empty bands, 150 eV screening cutoff): 9 s on 16 vCPUs (AMD EPYC).", "Our DFT code, DD-RSH-CAM single point (8 atoms, 4×4×4 k-mesh): 23 s on 16 vCPUs (AMD EPYC).", "Our DFT code, DD-RSH-CAM's screened stand-in single point with band energies (8 atoms, 4×4×4 k-mesh, bands at 1 k-point): 35 s on 16 vCPUs (AMD EPYC).", "Its runs, timed or not, include those on the perfect crystal, and any on an element, but not those behind its hull of competing phases."]}}